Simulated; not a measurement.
{"formula": "K3CeAc3O8", "space_group": "R-3m", "property": "orbital make-up of the electronic states", "method": {"name": "r²SCAN, with Löwdin's projections of the states", "program": "our DFT code", "known_error": "In our tests on 61 crystals, our DFT code and VASP agreed within 0.05 eV on a centre and 1 point on a share nine times in ten, but another choice of orbitals often changes a share by 10 to 60% of itself, and typically moves a centre by 0.1 eV, or by 0.3 for an early metal's d and 0.7 for a metal's p."}, "notes": ["Our DFT code projects the states on free atoms' orbitals, made orthogonal by Löwdin's method, and our own script averages over energy, so counts and shares are approximate.", "A shell's centre is the mean energy of the middle 80% of its filled states, over all its element's atoms, and its marks are the means around their 10% and 90% points. Its count includes its share of the bonds, so a formally empty shell has one too.", "What a shell has below the lowest energy that is counted, as in the 2s bands of N, O and F, is left out, so its count can be short.", "Energies are from the valence-band top, and states are counted down to −12 eV, or −17 for K 3p. A shell may have gaps between its marks, so its centre is a mean and needn't be a level. Weight in a distant band can pull a mark far out, and the centre too.", "The shares of the highest filled and the lowest empty state are means over any states that are degenerate with them. Those within 0.3 eV can differ, since a flatter band nearby can outweigh that state.", "The rest of the states lies in shells that aren't named, such as most elements' outer s, or in no orbital, as between the atoms. Most metals' empty p shells aren't projected on, so their neighbours' counts and shares take in part of that weight.", "The d shells of Ce and Ac are wide enough to take in part of the neighbours' states, so their weight in the filled states can be too high.", "The f shell of Ac is empty in the free atom, so its count is mixed in from other states, and its weight in the filled states depends much on the projection.", "These states are calculated without spin–orbit coupling, which would split Ce 4f.", "The remaining notes are on the crystal's structure and ground state.", "The gap in r²SCAN is typically 20 to 30% too narrow, by our tests.", "With spin–orbit coupling a gap in r²SCAN is usually too narrow, so it needn't be nearer the real one than the gap without."], "values": {"filled_shells": {"K 3p": {"electrons_per_atom": 5.9, "centre_eV": -12.45, "lower_mark_eV": -12.6, "upper_mark_eV": -12.2}, "Ce 5d": {"electrons_per_atom": 1.5, "centre_eV": -1.73, "lower_mark_eV": -2.3, "upper_mark_eV": -0.7}, "Ce 4f": {"electrons_per_atom": 0.9, "centre_eV": -0.55, "lower_mark_eV": -1.4, "upper_mark_eV": -0.2}, "Ac 6d": {"electrons_per_atom": 1.1, "centre_eV": -1.44, "lower_mark_eV": -2.2, "upper_mark_eV": -0.5}, "Ac 5f": {"electrons_per_atom": 0.4, "centre_eV": -0.9, "lower_mark_eV": -4.4, "upper_mark_eV": -0.2}, "O 2p": {"electrons_per_atom": 4.8, "centre_eV": -1.01, "lower_mark_eV": -2.0, "upper_mark_eV": -0.2}}, "shares_within_0.3_eV_of_the_valence_band_top_percent": {"O 2p": 84, "Ce 4f": 3, "Ac 5f": 3, "Ac 6d": 2, "the rest": 7}, "shares_within_0.3_eV_of_the_conduction_band_bottom_percent": {"Ce 4f": 96, "O 2p": 2, "Ac 6d": 1}, "shares_of_the_highest_filled_state_percent": {"O 2p": 85, "Ce 4f": 3, "Ac 5f": 2, "the rest": 9}, "shares_of_the_lowest_empty_state_percent": {"Ce 4f": 98, "Ac 6d": 1, "O 2p": 1, "the rest": 1}}, "structure": {"cell": {"a": 7.579, "c": 18.739}, "sites": [["K", "9d", 0.5, 0, 0.5], ["Ce", "3a", 0, 0, 0], ["Ac", "9e", 0.5, 0, 0], ["O", "6c", 0, 0, 0.2676], ["O", "18h", 0.1518, 0.8482, 0.0598]], "relaxed_in": "r²SCAN", "starting_structure": "a calculated one from the Alexandria database"}, "ground_state": {"method": "r²SCAN", "program": "our DFT code", "energy_above_hull_meV_per_atom": 55, "magnetic_order": "none"}, "notes_on_the_results": {"notes": ["The highest energy at which K 3p holds most of the states is −12.29 eV, with no empty range between that and the next filled states."]}, "run_times": {"this_property": ["Our DFT code, r²SCAN single point with density of states (15 atoms, 4×4×4 k-mesh, 9×9×9 k-mesh for the density of states): 40 s on 16 vCPUs (Intel Xeon)."]}}